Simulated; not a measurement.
{"series": "Crystals in Pnma with 4 Ni, 4 Zr and 4 X in the primitive cell: Hall coefficients", "what_changes": "the element X, and at times its site or the structure's type", "about": "These values are gathered from the members' own records, and the series may have further members that aren't given here. A pair of members is compared in the methods that have both. The methods disagree on it if two put it in opposite orders, each by more than any stated margin, and it's otherwise too close to tell if one is within that margin. Signs are counted likewise. A percentage is null where the mean size is within the margin. Agreement between methods doesn't show that they're right.", "quantities": [{"quantity": "the mean weak-field Hall coefficient at 295 K, for equal mean free paths, in 1e-10 m³/C", "methods_and_checks": ["Plane-wave PAW DFT, on perfect crystals at zero pressure, some of which may really be disordered, or stable only at another pressure or temperature. The main method is r²SCAN. Every method takes the main one's 0 K lattice. The transport is semiclassical, and the scattering isn't calculated: all states are assumed to have equal paths. The mean is a third of the Hall tensor's trace, and is negative for electrons. Our Hall coefficients missed their lab check, which was fixed beforehand for equal paths. In 15 nonmagnetic compounds at room temperature, two of them silicides and none an aluminide, the main method's differed from the measured ones by a median 59%, with one sign wrong, and 5 of 14 elements' signs were wrong too. For equal times the compounds' differed by 57%, with no sign wrong. With the phonons' own scattering they differed by 39%, with no sign wrong, in the 14 that gave a value. Most of the measurements are of films or were read off figures, and three doubtful ones were left out. Other studies of three of our worst misses, which we looked for only afterwards, differ from those used by up to tenfold and lie nearer to ours, so these figures may overstate our errors up to twofold."], "members": [{"member": "ZrNiSi (Pnma)", "note": "In r²SCAN its bands' parts of the mean Hall coefficient for equal paths nearly cancel, so unequal scattering could change even its sign.", "r²SCAN": -19.0, "PBEsol": -21.4, "LAK": -15.8, "HSE06": -19.6, "r²SCAN with spin–orbit coupling": -18.7}, {"member": "ZrNiSb (Pnma)", "note": "In HSE06 the program warned of a possible lower state, with a gap or unpaired spins, though true metals can get that warning too. None was searched for.", "r²SCAN": 3.63, "PBEsol": 3.71, "LAK": 3.75, "HSE06": 3.77, "r²SCAN with spin–orbit coupling": 3.59}], "agreement": {"margin": 0.05, "all methods": {"on_each_member's_sign": {"agree": 2, "disagree": 0}, "on_each_pair's_order": {"agree": 1, "disagree": 0}}, "PBEsol against r²SCAN": {"on_each_member's_sign": {"agree": 2, "disagree": 0}, "on_each_pair's_order": {"agree": 1, "disagree": 0}, "mean_difference": -1.16, "mean_absolute_difference_as_percent_of_the_mean_size": 11.0, "mean_absolute_difference_in_changes_between_members_as_percent_of_their_mean_size": 11.0}, "LAK against r²SCAN": {"on_each_member's_sign": {"agree": 2, "disagree": 0}, "on_each_pair's_order": {"agree": 1, "disagree": 0}, "mean_difference": 1.66, "mean_absolute_difference_as_percent_of_the_mean_size": 14.7, "mean_absolute_difference_in_changes_between_members_as_percent_of_their_mean_size": 13.6}, "HSE06 against r²SCAN": {"on_each_member's_sign": {"agree": 2, "disagree": 0}, "on_each_pair's_order": {"agree": 1, "disagree": 0}, "mean_difference": -0.23, "mean_absolute_difference_as_percent_of_the_mean_size": 3.3, "mean_absolute_difference_in_changes_between_members_as_percent_of_their_mean_size": 3.3}, "r²SCAN with spin–orbit coupling against r²SCAN": {"on_each_member's_sign": {"agree": 2, "disagree": 0}, "on_each_pair's_order": {"agree": 1, "disagree": 0}, "mean_difference": 0.13, "mean_absolute_difference_as_percent_of_the_mean_size": 1.5, "mean_absolute_difference_in_changes_between_members_as_percent_of_their_mean_size": 1.5}}}, {"quantity": "the mean weak-field Hall coefficient at 295 K, for equal relaxation times, in 1e-10 m³/C", "methods_and_checks": ["Plane-wave PAW DFT, on perfect crystals at zero pressure, some of which may really be disordered, or stable only at another pressure or temperature. The main method is r²SCAN. Every method takes the main one's 0 K lattice. The transport is semiclassical, and the scattering isn't calculated: all states are assumed to have equal times. The mean is a third of the Hall tensor's trace, and is negative for electrons. Our Hall coefficients missed their lab check, which was fixed beforehand for equal paths. In 15 nonmagnetic compounds at room temperature, two of them silicides and none an aluminide, the main method's differed from the measured ones by a median 59%, with one sign wrong, and 5 of 14 elements' signs were wrong too. For equal times the compounds' differed by 57%, with no sign wrong. With the phonons' own scattering they differed by 39%, with no sign wrong, in the 14 that gave a value. Most of the measurements are of films or were read off figures, and three doubtful ones were left out. Other studies of three of our worst misses, which we looked for only afterwards, differ from those used by up to tenfold and lie nearer to ours, so these figures may overstate our errors up to twofold."], "members": [{"member": "ZrNiSi (Pnma)", "note": "In r²SCAN its bands' parts of the mean Hall coefficient for equal paths nearly cancel, so unequal scattering could change even its sign.", "r²SCAN": -4.34, "PBEsol": -3.28, "LAK": -5.42, "HSE06": -11.8, "r²SCAN with spin–orbit coupling": -1.46}, {"member": "ZrNiSb (Pnma)", "note": "In HSE06 the program warned of a possible lower state, with a gap or unpaired spins, though true metals can get that warning too. None was searched for.", "r²SCAN": 4.62, "PBEsol": 4.48, "LAK": 4.89, "HSE06": 6.01, "r²SCAN with spin–orbit coupling": 4.38}], "agreement": {"margin": 0.05, "all methods": {"on_each_member's_sign": {"agree": 2, "disagree": 0}, "on_each_pair's_order": {"agree": 1, "disagree": 0}}, "PBEsol against r²SCAN": {"on_each_member's_sign": {"agree": 2, "disagree": 0}, "on_each_pair's_order": {"agree": 1, "disagree": 0}, "mean_difference": 0.46, "mean_absolute_difference_as_percent_of_the_mean_size": 13.4, "mean_absolute_difference_in_changes_between_members_as_percent_of_their_mean_size": 13.4}, "LAK against r²SCAN": {"on_each_member's_sign": {"agree": 2, "disagree": 0}, "on_each_pair's_order": {"agree": 1, "disagree": 0}, "mean_difference": -0.405, "mean_absolute_difference_as_percent_of_the_mean_size": 15.1, "mean_absolute_difference_in_changes_between_members_as_percent_of_their_mean_size": 15.1}, "HSE06 against r²SCAN": {"on_each_member's_sign": {"agree": 2, "disagree": 0}, "on_each_pair's_order": {"agree": 1, "disagree": 0}, "mean_difference": -3.04, "mean_absolute_difference_as_percent_of_the_mean_size": 98.8, "mean_absolute_difference_in_changes_between_members_as_percent_of_their_mean_size": 98.8}, "r²SCAN with spin–orbit coupling against r²SCAN": {"on_each_member's_sign": {"agree": 2, "disagree": 0}, "on_each_pair's_order": {"agree": 1, "disagree": 0}, "mean_difference": 1.32, "mean_absolute_difference_as_percent_of_the_mean_size": 34.8, "mean_absolute_difference_in_changes_between_members_as_percent_of_their_mean_size": 34.8}}}, {"quantity": "the transverse magnetoresistance at 295 K, in 10 T and for a path of 10 nm, in %", "methods_and_checks": ["Plane-wave PAW DFT, on perfect crystals at zero pressure, some of which may really be disordered, or stable only at another pressure or temperature. The main method is r²SCAN. Every method takes the main one's 0 K lattice. The transport is semiclassical, and the scattering isn't calculated: all states are assumed to have equal paths. It's a mean over three axes at right angles, and has no lab check."], "members": [{"member": "ZrNiSi (Pnma)", "r²SCAN": 3.2, "PBEsol": 3.2, "LAK": 3.1, "HSE06": 3.6, "r²SCAN with spin–orbit coupling": 4.5}, {"member": "ZrNiSb (Pnma)", "note": "In HSE06 the program warned of a possible lower state, with a gap or unpaired spins, though true metals can get that warning too. None was searched for.", "r²SCAN": 1.4, "PBEsol": 1.5, "LAK": 1.4, "HSE06": 1.4, "r²SCAN with spin–orbit coupling": 2.3}], "agreement": {"margin": 0.01, "all methods": {"on_each_member's_sign": {"agree": 2, "disagree": 0}, "on_each_pair's_order": {"agree": 1, "disagree": 0}}, "PBEsol against r²SCAN": {"on_each_member's_sign": {"agree": 2, "disagree": 0}, "on_each_pair's_order": {"agree": 1, "disagree": 0}, "mean_difference": 0.05, "mean_absolute_difference_as_percent_of_the_mean_size": 2.2, "mean_absolute_difference_in_changes_between_members_as_percent_of_their_mean_size": 5.6}, "LAK against r²SCAN": {"on_each_member's_sign": {"agree": 2, "disagree": 0}, "on_each_pair's_order": {"agree": 1, "disagree": 0}, "mean_difference": -0.05, "mean_absolute_difference_as_percent_of_the_mean_size": 2.2, "mean_absolute_difference_in_changes_between_members_as_percent_of_their_mean_size": 5.6}, "HSE06 against r²SCAN": {"on_each_member's_sign": {"agree": 2, "disagree": 0}, "on_each_pair's_order": {"agree": 1, "disagree": 0}, "mean_difference": 0.2, "mean_absolute_difference_as_percent_of_the_mean_size": 8.7, "mean_absolute_difference_in_changes_between_members_as_percent_of_their_mean_size": 22.2}, "r²SCAN with spin–orbit coupling against r²SCAN": {"on_each_member's_sign": {"agree": 2, "disagree": 0}, "on_each_pair's_order": {"agree": 1, "disagree": 0}, "mean_difference": 1.1, "mean_absolute_difference_as_percent_of_the_mean_size": 47.8, "mean_absolute_difference_in_changes_between_members_as_percent_of_their_mean_size": 22.2}}}]}